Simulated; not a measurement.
{"formula": "Ag2SiS3", "space_group": "Cc", "property": "spin–orbit splittings at the band edges", "method": {"name": "r²SCAN with spin–orbit coupling", "program": "dft", "known_error": "In our tests on 11 semiconductors with no atom heavier than tellurium, r²SCAN's split-off energies were typically 5% under the measured ones (in Carrier and Wei, arXiv:cond-mat/0403409), while its gaps are usually too narrow, and its spin splittings have had only one test against measurement (Sakano et al., arXiv:1205.3005)."}, "notes": ["The bands, and so the gap, were made self-consistent with spin–orbit coupling, with no atom moved.", "Coordinates of k are in the reciprocal axes of the conventional cell.", "The remaining notes are on the crystal's structure and ground state.", "r²SCAN puts Cu's and Ag's filled d levels too high, so such a compound's gap is typically 0.6 to 1.1 eV too narrow, and can close."], "caution": "The crystal's structure or ground state is in some doubt; see the notes after the results.", "structure": {"cell": {"a": 6.601, "b": 12.344, "c": 6.428, "beta": 103.86}, "sites": [["Ag", "4a", 0, 0.0999, 0], ["Ag", "4a", 0.0319, 0.2621, 0.5146], ["Si", "4a", 0.4778, 0.0792, 0.4841], ["S", "4a", 0.1036, 0.4399, 0.3373], ["S", "4a", 0.1292, 0.282, 0.9156], ["S", "4a", 0.1543, 0.0806, 0.4098]], "relaxed_in": "r²SCAN", "starting_structure": "a calculated one from the Open Quantum Materials Database"}, "values": {"r²SCAN_gap_without_the_coupling_eV": 1.82, "r²SCAN_gap_with_the_coupling_eV": 1.8, "valence_top_at": "near k = (0.56, 0, −0.14)", "conduction_bottom_at": "Γ", "valence_spin_splitting_meV": 28, "conduction_spin_splitting_meV": 0, "conduction_spin_splitting_coefficient_α_eV_Å": "under 0.05"}, "ground_state": {"method": "r²SCAN", "program": "dft", "energy_above_hull_meV_per_atom": 14, "magnetic_order": "none"}, "notes_on_the_results": {"notes": ["Without the coupling, neither edge is a threefold level that lies clear of the other bands, so no split-off energy is given.", "Spins at the valence edge: the band's two branches lie 28 meV apart, with their spins along [0 1 0]. The edge is a valley away from the k-points at which time reversal makes them meet, so it has no linear coefficient. Of such points the band comes nearest to the edge at Γ, 76 meV lower, near which its branches part by 2αk, with α of 0.13 eV Å along [0 1 0] and next to nothing across it.", "Spins at the conduction edge: the band's two branches lie within 1 meV of each other. Near Γ they have no splitting that is linear in k, or one with a coefficient under 0.05 eV Å.", "The remaining notes are on the crystal's structure and ground state.", "Started from a learned potential's guess instead, DFT relaxes the crystal into another form, with space group Cc and 20.89 Å³ per atom, which is 10 meV per atom lower.", "Another structure of this formula, one from the Materials Project in space group P2_1/c, lies 11 meV per atom below the crystal."]}, "run_times": {"this_property": ["r²SCAN+SOC single point with band energies (12 atoms, 36 k-points, with a search for the band edges over many further k-points): 39 s on 16 vCPUs (AMD EPYC)."]}}